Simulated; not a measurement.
{"material": "AlN with La on 25% of the cation sites, with the dopants confined to every second basal plane, stress-free", "series": ["AlN with 12 La on cation sites, in a cell of 48 formula units, stress-free: the dopants' arrangement changes", "AlN with 12 X on cation sites, in a cell of 48 formula units, with the dopants confined to every second basal plane, stress-free: the element X changes", "AlN with n La on cation sites, in a cell of 48 formula units, with the dopants confined to every second basal plane, stress-free: the number n changes"], "method": "Plane-wave PAW DFT in our DFT code, with static nuclei, in a neutral periodic cell of 48 formula units, Al36La12N48. Structures were searched with the learned potential PET-MAD, which also proposed the steps, and relaxed on r²SCAN+rVV10's forces at the k-point (¼, ¼, ¼). Values in r²SCAN, PBEsol and LDA are each relaxed again in that functional, on its own lattice, and HSE06's are single points on the r²SCAN+rVV10 structures. Energies, gaps and charges are taken on four k-points that include Γ, after a search for lower electronic states, which also tries spin in the main method, and in the others if the gap is narrow. A gap is between the last filled and the first empty level there, a defect's included. The smooth cutoff is centred at 570 eV, or 510 eV in HSE06. The cell's size and c/a are free, and it keeps its hexagonal or cubic shape. Coordinations are Hoppe's effective ones, with their weighted bond lengths. The layered structure is the wurtzite's own cell, relaxed with each column's mean buckling held at zero, so it needn't be a minimum. Rock salt and zinc blende have a quasi-random arrangement of their own. Two cells' levels are lined up by the mean electrostatic potential at their N atoms. There is no vibrational, surface or interface energy.", "known_errors": ["The checks against measurements give mean differences, for r²SCAN+rVV10 unless another method is named. Our marks were set beforehand. A value's is in brackets, and changes between compositions or stresses have to be within 50% of their size, with 80% going the right way.", "The lattice constant a, against AlScN and GaScN films: 0.8% off on 13 values (mark 1%); the changes are 31% off; 9 of 9 go the right way. This met our marks.", "The ratio c/a, against AlScN, AlBN, GaScN and ZnMgO films: 0.9% off on 20 values (mark 1.5%); the changes are 33% off; 12 of 12 go the right way. This met our marks.", "The HSE06 gap, against AlScN, AlBN, AlYN and ZnMgO films: 12% off on 13 values (mark 10%); the changes are 39% off; 7 of 8 go the right way. This missed our marks.", "The dopant's share past which rock salt is lower than wurtzite, against where it first appears in films: 33% off on 4 values (mark 25%). This missed our marks. It's 49% against 35 to 40% in AlScN, 37% against 58% in ZnMgO, and 19% against 30% in AlCrN.", "Other dopants weren't checked, nor the effects of vacancies or strain.", "VASP's r²SCAN+rVV10 differs by 1% on 7 energies (of 339 meV per formula unit on average).", "In undoped crystals, on 33 energies (of 350 meV per formula unit on average), the differences from the RPA are 3% for r²SCAN+rVV10, 5% for r²SCAN, 9% for PBEsol, 6% for LDA and 4% for HSE06.", "A doped cell's stress-free phases are searched twice, the second time harder. So a lower form may remain.", "Another quasi-random arrangement of the dopants changed 36 energies between phases by 5% on average, and 27 meV per formula unit at most."], "energy_over_the_wurtzite_phase_meV_per_formula_unit": {"zinc blende": {"r²SCAN+rVV10": -66.5, "r²SCAN": -64.4, "PBEsol": -50.6, "LDA": -54.8, "HSE06": -58.7, "methods_agree_on_the_sign": "yes"}}, "lowest_of_these": {"r²SCAN+rVV10": "zinc blende", "r²SCAN": "zinc blende", "PBEsol": "zinc blende", "LDA": "zinc blende", "HSE06": "zinc blende"}, "changes": {"from": "AlN with La on 25% of the cation sites, stress-free", "the wurtzite phase's own energy, in meV per formula unit": {"r²SCAN+rVV10": 167.7, "r²SCAN": 165.3, "PBEsol": 147.5, "LDA": 153.2, "HSE06": 165.9, "methods_agree_on_the_sign": "yes"}, "the zinc blende phase's energy over the wurtzite phase's, in meV per formula unit": {"r²SCAN+rVV10": -167.7, "r²SCAN": -165.3, "PBEsol": -147.5, "LDA": -153.2, "HSE06": -165.9, "methods_agree_on_the_sign": "yes"}, "the wurtzite phase's gap, in eV": {"r²SCAN+rVV10": -0.37, "r²SCAN": -0.38, "PBEsol": -0.4, "LDA": -0.35, "HSE06": -0.41, "methods_agree_on_the_sign": "yes"}, "the wurtzite phase's last filled and first empty levels, in eV": {"HSE06": [0.28, -0.13]}}, "phases": {"wurtzite": {"search": "PET-MAD relaxed 51 starts, of which 51 kept this phase, and r²SCAN+rVV10 refined 2.", "r²SCAN+rVV10": {"a_A": 3.306, "c_A": 5.388, "c_over_a": 1.63, "mean_u": 0.3788, "least_and_most_buckling_of_a_column_A": [0.21, 0.91], "volume_per_cation_site_A3": 25.5, "by_element": {"Al": {"coordination": 3.8, "bond_A": 1.934, "bader_charge_e": 2.47}, "La": {"coordination": 3.9, "bond_A": 2.297, "bader_charge_e": 1.76}, "N": {"coordination": 3.3, "bond_A": 1.958, "bader_charge_e": -2.29}}}, "r²SCAN": {"a_A": 3.313, "c_A": 5.397}, "PBEsol": {"a_A": 3.31, "c_A": 5.37}, "LDA": {"a_A": 3.282, "c_A": 5.332}, "gap_eV": {"r²SCAN+rVV10": 1.95, "r²SCAN": 1.98, "PBEsol": 1.48, "LDA": 1.56, "HSE06": 2.69}}, "layered hexagonal (held flat)": {"not_found": "In r²SCAN+rVV10 it distorted past our own limit of 0.40 Å rms. It ended 0.77 Å rms from that lattice's sites. That end lies at +189.4 meV per formula unit from the wurtzite phase."}, "rock salt": {"search": "PET-MAD relaxed 27 starts, of which 0 kept this phase, and r²SCAN+rVV10 refined 2.", "not_found": "In r²SCAN+rVV10 it distorted past our own limit of 0.40 Å rms. It ended 0.61 Å rms from that lattice's sites. That end lies at +194.3 meV per formula unit from the wurtzite phase."}, "zinc blende": {"search": "PET-MAD relaxed 51 starts, of which 51 kept this phase, and r²SCAN+rVV10 refined 2.", "r²SCAN+rVV10": {"a_A": 4.651, "volume_per_cation_site_A3": 25.15, "by_element": {"Al": {"coordination": 3.9, "bond_A": 1.923, "bader_charge_e": 2.47}, "La": {"coordination": 4.0, "bond_A": 2.353, "bader_charge_e": 1.78}, "N": {"coordination": 3.2, "bond_A": 1.935, "bader_charge_e": -2.3}}}, "r²SCAN": {"a_A": 4.66}, "PBEsol": {"a_A": 4.651}, "LDA": {"a_A": 4.613}, "gap_eV": {"r²SCAN+rVV10": 2.25, "r²SCAN": 2.27, "PBEsol": 1.77, "LDA": 1.83, "HSE06": 3.02}, "last_filled_and_first_empty_levels'_shifts_from_the_wurtzite_phase_eV": {"HSE06": [-0.26, 0.08]}}}, "r²SCAN+rVV10_structure_of_the_wurtzite_phase": {"cell_A": [[9.917, 0.0, 0.0], [0.0, 11.452, 0.0], [0.0, 0.0, 10.776]], "fractional_positions": {"Al": "0.0038 0.0146 0.9844; 0.1499 0.2459 0.9857; 0.9927 0.1658 0.2394; 0.1518 0.4121 0.2641; 0.9851 0.0120 0.4941; 0.1442 0.2517 0.4916; 0.0001 0.1662 0.7369; 0.1512 0.4087 0.7410; 0.9935 0.6605 0.2765; 0.1573 0.9267 0.2548; 0.9809 0.4889 0.4964; 0.9962 0.6622 0.7376; 0.1673 0.9274 0.7561; 0.3313 0.1828 0.2598; 0.5093 0.4131 0.2607; 0.5146 0.2562 0.4929; 0.3305 0.1804 0.7457; 0.5042 0.4214 0.7430; 0.3317 0.6642 0.2721; 0.5058 0.9223 0.2736; 0.3291 0.6642 0.7642; 0.5110 0.9181 0.7565; 0.8392 0.2465 0.9744; 0.6670 0.1651 0.2697; 0.8290 0.4120 0.2577; 0.6765 0.0043 0.4995; 0.8346 0.2493 0.4940; 0.6759 0.1651 0.7246; 0.8249 0.4084 0.7354; 0.6724 0.4898 0.9852; 0.6750 0.6605 0.2651; 0.8333 0.9133 0.2731; 0.6820 0.4889 0.4958; 0.8336 0.7394 0.4988; 0.6749 0.6540 0.7456; 0.8441 0.9187 0.7277", "La": "0.9746 0.4911 0.0031; 0.1541 0.7652 0.0041; 0.1522 0.7660 0.5023; 0.3455 0.0205 0.0005; 0.5275 0.2575 0.9946; 0.3244 0.0258 0.5008; 0.3157 0.4731 0.9987; 0.5143 0.7312 0.0032; 0.3296 0.4716 0.4988; 0.5182 0.7489 0.5095; 0.7048 0.0102 0.0105; 0.8355 0.7582 0.0000", "N": "0.9912 0.0002 0.1734; 0.1602 0.2516 0.1775; 0.9870 0.1673 0.4259; 0.1218 0.4004 0.4342; 0.0081 0.0054 0.6726; 0.1619 0.2458 0.6721; 0.9958 0.1683 0.9269; 0.1309 0.3868 0.9080; 0.9930 0.5003 0.2229; 0.1614 0.7507 0.2362; 0.9783 0.6464 0.4495; 0.1301 0.9496 0.4177; 0.9906 0.4948 0.6811; 0.1694 0.7579 0.7252; 0.9984 0.6605 0.9057; 0.1563 0.9509 0.9246; 0.3341 0.0078 0.2321; 0.5048 0.2467 0.2172; 0.3276 0.2211 0.4316; 0.5413 0.4057 0.4297; 0.3420 0.0063 0.7270; 0.5010 0.2536 0.6792; 0.3166 0.2064 0.9169; 0.5185 0.4366 0.9136; 0.3308 0.4919 0.2347; 0.5049 0.7504 0.2367; 0.3313 0.6617 0.4415; 0.5194 0.9387 0.4432; 0.3238 0.4961 0.7240; 0.5037 0.7433 0.7336; 0.3232 0.6602 0.9363; 0.5286 0.9174 0.9271; 0.6726 0.0009 0.2314; 0.8272 0.2478 0.1789; 0.6736 0.1670 0.4487; 0.8298 0.4041 0.4365; 0.6730 0.9982 0.6799; 0.8400 0.2479 0.6727; 0.6980 0.1699 0.8946; 0.8012 0.3919 0.9129; 0.6689 0.4978 0.1776; 0.8356 0.7507 0.2270; 0.6966 0.6407 0.4348; 0.8344 0.9125 0.4518; 0.6660 0.4961 0.6740; 0.8319 0.7482 0.6799; 0.6955 0.6308 0.9132; 0.8749 0.9281 0.8982"}}, "run_times": ["one phase's search with PET-MAD, and its r²SCAN+rVV10 relaxations in our DFT code, 4 runs (96 atoms): 115 to 484 s each on 8 vCPUs (AMD EPYC).", "one phase's search with PET-MAD, and its r²SCAN+rVV10 relaxations in our DFT code, 2 runs (96 atoms): 220 to 523 s each on 4 vCPUs (AMD EPYC).", "one route's r²SCAN+rVV10 relaxations and elastic bands in our DFT code, with starts and steps from PET-MAD (96 atoms): 807 s on 8 vCPUs (Intel Xeon).", "r²SCAN+rVV10 single points in our DFT code, with a search for lower electronic states and Bader charges (96 atoms): 769 s on 8 vCPUs (Intel Xeon).", "the phases, bands and saddle relaxed again in r²SCAN, in our DFT code, with steps from PET-MAD (96 atoms): 96 s on 8 vCPUs (Intel Xeon).", "r²SCAN single points in our DFT code, with a search for lower electronic states (96 atoms): 55 s on 8 vCPUs (Intel Xeon).", "the phases, bands and saddle relaxed again in PBEsol, in our DFT code, with steps from PET-MAD (96 atoms): 104 s on 8 vCPUs (AMD EPYC).", "PBEsol single points in our DFT code, with a search for lower electronic states (96 atoms): 74 s on 8 vCPUs (Intel Xeon).", "the phases, bands and saddle relaxed again in LDA, in our DFT code, with steps from PET-MAD (96 atoms): 100 s on 8 vCPUs (AMD EPYC).", "LDA single points in our DFT code, with a search for lower electronic states (96 atoms): 62 s on 8 vCPUs (Intel Xeon).", "HSE06 single points in our DFT code, with a search for lower electronic states (96 atoms): 424 s on 16 vCPUs (Intel Xeon)."]}